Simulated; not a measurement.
{"material": "amorphous AlGaO₃ on Ge", "family": "amorphous insulators on silicon, germanium and other cubic channels", "design": {"channel": "Ge", "host": "Al", "guest": "Ga", "share": 0.5, "nitrogen": 0}, "what": "one cell of amorphous AlGaO₃", "formula": "Al25Ga25O75", "method": "Quenched from the melt with the learned potential PET-MAD, which also gave the vibrations, and relaxed with its cell in r²SCAN (our DFT code). The gap with vibrations is from one snapshot, so its difference from the gap at rest is noisy. A gap is at Γ. It passes over one filled level for every 20 anions, and up to as many empty ones that are spread over fewer than ten atoms. The optical permittivity is from r²SCAN in VASP.", "check_against_measurements": {"summary": "This method failed its check, against internal photoemission from one group on 12 channels and photoemission from seven groups on silicon. Between channels, a change in the insulator's conduction edge over the channel's valence edge was 0.68 eV off (root mean square), where 0.5 was allowed and predicting no change gives 0.70. A change of insulator was 0.69 eV off for electrons, against 0.64, and 0.87 for holes, against 0.92. Without silica, both were about twice as far off as predicting no change. Against internal photoemission, the conduction edges of insulators other than silica lay 0.5 eV too low on silicon, on average, and 0.5 eV too high on germanium. Barriers for holes were 0.7 eV too high on average, and Al₂O₃'s and HfO₂'s on silicon 0.9 to 2.3 eV too high. Nine of the alloy channels weren't compared, SiGe among them. The channel's gap, which the barrier for electrons subtracts, is unchecked, as are the density, the permittivity and the bonds.", "properties": {}}, "caveats": ["By our own rule, a cell is partly crystallised if its cations' strongest Bragg peak is over half a perfect crystal's. Glassy ones have 0.15 to 0.4 of it, and some lie between.", "The hybrid's gaps of these glasses can miss those of real films by about 2 eV either way. Silica's is 9.9 eV against a measured 8.9 (Afanas'ev and Stesmans, 2000)."], "quench_ps": 14.4, "partly_crystallised": false, "density_g_cm3": 3.98, "optical_permittivity_zz": 2.988, "gap_ev": {"r2scan": 3.43, "hse06": 4.561, "dielectric_dependent_pbe0": 6.157, "dielectric_dependent_pbe0_with_vibrations": 5.914}, "cations": {"Al": {"anions_around": 4.52, "median_bond_angstrom": 1.805}, "Ga": {"anions_around": 4.44, "median_bond_angstrom": 1.869}}, "largest_force_left_ev_angstrom": 0.037, "structure_from_learned_potential": {"lattice_angstrom": [[11.478, 0.0, 0.0], [0.0, 11.478, 0.0], [0.0, 0.0, 11.478]], "sites_fractional": [["O", 0.7415, 0.7385, 0.7062], ["O", 0.547, 0.9939, 0.3052], ["Ga", 0.6638, 0.44, 0.2196], ["O", 0.6742, 0.1563, 0.9343], ["Ga", 0.865, 0.0651, 0.3656], ["O", 0.8771, 0.3347, 0.6305], ["O", 0.8233, 0.6938, 0.4814], ["Al", 0.8108, 0.2017, 0.8747], ["Al", 0.4972, 0.8671, 0.6076], ["O", 0.1144, 0.4104, 0.7083], ["O", 0.9252, 0.1305, 0.4907], ["O", 0.5394, 0.6985, 0.6589], ["Ga", 0.2533, 0.4542, 0.6263], ["Al", 0.4079, 0.6453, 0.6004], ["O", 0.6982, 0.3863, 0.0706], ["Al", 0.5183, 0.3498, 0.74], ["O", 0.349, 0.5887, 0.1243], ["Ga", 0.7555, 0.6612, 0.1303], ["O", 0.6966, 0.1733, 0.5539], ["Al", 0.0496, 0.8448, 0.6247], ["O", 0.7008, 0.7738, 0.236], ["O", 0.9947, 0.4683, 0.931], ["O", 0.5515, 0.188, 0.137], ["Al", 0.471, 0.6893, 0.1322], ["O", 0.8029, 0.3547, 0.86], ["O", 0.8033, 0.9155, 0.3766], ["Al", 0.4054, 0.8365, 0.9092], ["O", 0.8289, 0.1178, 0.7417], ["O", 0.3249, 0.1675, 0.3388], ["O", 0.6024, 0.6036, 0.0923], ["O", 0.1506, 0.8716, 0.1661], ["Al", 0.7876, 0.5484, 0.4211], ["Ga", 0.3439, 0.7672, 0.3741], ["O", 0.9486, 0.7594, 0.2699], ["O", 0.2984, 0.3149, 0.1427], ["O", 0.3198, 0.9168, 0.3197], ["Al", 0.9772, 0.6111, 0.9845], ["Ga", 0.2819, 0.9731, 0.7529], ["O", 0.916, 0.2262, 0.9831], ["O", 0.7029, 0.3934, 0.3763], ["Al", 0.3172, 0.3403, 0.9888], ["O", 0.4655, 0.4107, 0.0487], ["Ga", 0.7839, 0.9548, 0.7291], ["Ga", 0.8225, 0.8853, 0.2032], ["O", 0.503, 0.296, 0.4406], ["O", 0.8422, 0.7899, 0.0717], ["Ga", 0.5996, 0.8378, 0.3364], ["O", 0.0304, 0.8539, 0.4798], ["Ga", 0.4093, 0.0331, 0.3829], ["O", 0.2518, 0.4775, 0.9382], ["Al", 0.631, 0.0877, 0.2126], ["O", 0.3622, 0.3777, 0.7377], ["Al", 0.3881, 0.444, 0.1879], ["Ga", 0.6594, 0.2487, 0.4198], ["O", 0.5091, 0.9669, 0.9525], ["O", 0.8766, 0.5442, 0.6747], ["O", 0.9189, 0.8766, 0.6994], ["O", 0.6063, 0.8259, 0.4939], ["O", 0.059, 0.6949, 0.6822], ["O", 0.7302, 0.1531, 0.3121], ["O", 0.6476, 0.5799, 0.4793], ["Ga", 0.9423, 0.4637, 0.2655], ["Al", 0.8606, 0.3977, 0.0059], ["O", 0.291, 0.9577, 0.914], ["O", 0.9966, 0.9635, 0.9829], ["O", 0.952, 0.3583, 0.1454], ["Al", 0.9085, 0.8026, 0.4117], ["Ga", 0.093, 0.7166, 0.2166], ["O", 0.6241, 0.4122, 0.6508], ["O", 0.2349, 0.1126, 0.7091], ["O", 0.3278, 0.0528, 0.1294], ["Ga", 0.3278, 0.2278, 0.6757], ["Ga", 0.1212, 0.4043, 0.8641], ["O", 0.4085, 0.518, 0.5191], ["Al", 0.5602, 0.2587, 0.0007], ["Al", 0.2638, 0.1761, 0.1939], ["Al", 0.2498, 0.6185, 0.0034], ["O", 0.6772, 0.5522, 0.8574], ["O", 0.9193, 0.4676, 0.429], ["O", 0.4563, 0.0145, 0.5358], ["O", 0.1353, 0.4968, 0.5148], ["Ga", 0.6613, 0.9995, 0.9742], ["O", 0.5164, 0.7299, 0.9162], ["O", 0.3023, 0.425, 0.3279], ["Al", 0.8993, 0.8568, 0.9467], ["Ga", 0.7619, 0.4407, 0.7313], ["O", 0.5166, 0.4693, 0.2755], ["Al", 0.0421, 0.2519, 0.0632], ["Ga", 0.0517, 0.9944, 0.1247], ["O", 0.2692, 0.7223, 0.8892], ["O", 0.3809, 0.7777, 0.5265], ["O", 0.2178, 0.6853, 0.3299], ["Ga", 0.5417, 0.4638, 0.4467], ["O", 0.4148, 0.8797, 0.7425], ["O", 0.7899, 0.5479, 0.2594], ["O", 0.1599, 0.2809, 0.9619], ["O", 0.076, 0.5445, 0.2537], ["O", 0.1829, 0.864, 0.6965], ["O", 0.631, 0.9596, 0.6786], ["O", 0.286, 0.6105, 0.6826], ["O", 0.1065, 0.6558, 0.0583], ["Al", 0.3499, 0.3036, 0.4127], ["Al", 0.1993, 0.7171, 0.7499], ["Al", 0.5986, 0.4827, 0.9765], ["O", 0.9287, 0.013, 0.2246], ["Ga", 0.5734, 0.0957, 0.6205], ["O", 0.5722, 0.3587, 0.8798], ["O", 0.4769, 0.7355, 0.2849], ["O", 0.4071, 0.2179, 0.945], ["O", 0.2763, 0.3036, 0.5431], ["O", 0.7693, 0.9189, 0.8861], ["O", 0.1148, 0.1479, 0.1547], ["O", 0.3863, 0.8116, 0.0804], ["Al", 0.6819, 0.7086, 0.5609], ["Al", 0.8474, 0.1905, 0.6033], ["O", 0.7091, 0.9896, 0.1268], ["O", 0.9402, 0.7203, 0.8831], ["Al", 0.2992, 0.9058, 0.1642], ["Ga", 0.3872, 0.0669, 0.9789], ["Ga", 0.9009, 0.6954, 0.7275], ["Ga", 0.6177, 0.6888, 0.8056], ["Ga", 0.9891, 0.4493, 0.59], ["Ga", 0.1848, 0.5294, 0.3692], ["O", 0.8506, 0.5567, 0.0499], ["O", 0.489, 0.2008, 0.6991]]}, "structure_after_r2scan": {"lattice_angstrom": [[11.257, 0.197, -0.115], [0.197, 11.547, -0.087], [-0.115, -0.087, 11.618]], "sites_fractional": [["O", 0.7418, 0.7309, 0.7026], ["O", 0.55, 0.9968, 0.3042], ["Ga", 0.6651, 0.4384, 0.2156], ["O", 0.6752, 0.1568, 0.9362], ["Ga", 0.8662, 0.0548, 0.3724], ["O", 0.8815, 0.3294, 0.6272], ["O", 0.8201, 0.6871, 0.4751], ["Al", 0.8107, 0.2008, 0.8762], ["Al", 0.495, 0.8711, 0.6084], ["O", 0.116, 0.4104, 0.7061], ["O", 0.9291, 0.1142, 0.4995], ["O", 0.5385, 0.6989, 0.6541], ["Ga", 0.2547, 0.46, 0.6275], ["Al", 0.4024, 0.6524, 0.5991], ["O", 0.6991, 0.3857, 0.0674], ["Al", 0.5196, 0.35, 0.7405], ["O", 0.3451, 0.5906, 0.1281], ["Ga", 0.7521, 0.6607, 0.1289], ["O", 0.698, 0.1741, 0.5526], ["Al", 0.0463, 0.8422, 0.6252], ["O", 0.6967, 0.7778, 0.2261], ["O", 0.9911, 0.4699, 0.9268], ["O", 0.5561, 0.1934, 0.1389], ["Al", 0.4693, 0.6869, 0.1445], ["O", 0.8037, 0.3518, 0.8577], ["O", 0.7956, 0.9095, 0.3752], ["Al", 0.4081, 0.8383, 0.9129], ["O", 0.8287, 0.1179, 0.7441], ["O", 0.3257, 0.1705, 0.3363], ["O", 0.598, 0.6019, 0.0914], ["O", 0.1532, 0.8693, 0.1648], ["Al", 0.7862, 0.5399, 0.4174], ["Ga", 0.3447, 0.773, 0.3769], ["O", 0.9474, 0.7595, 0.2695], ["O", 0.2955, 0.3155, 0.1423], ["O", 0.32, 0.9203, 0.3184], ["Al", 0.972, 0.611, 0.9858], ["Ga", 0.2773, 0.9773, 0.7554], ["O", 0.9175, 0.2261, 0.9841], ["O", 0.709, 0.3902, 0.3682], ["Al", 0.3165, 0.3403, 0.9908], ["O", 0.4629, 0.4091, 0.0518], ["Ga", 0.7826, 0.9581, 0.7322], ["Ga", 0.8269, 0.8802, 0.2012], ["O", 0.5046, 0.3044, 0.4368], ["O", 0.8452, 0.7836, 0.069], ["Ga", 0.6094, 0.8432, 0.3397], ["O", 0.0264, 0.8466, 0.4816], ["Ga", 0.4102, 0.0348, 0.3809], ["O", 0.2505, 0.478, 0.9383], ["Al", 0.6337, 0.0889, 0.2141], ["O", 0.3617, 0.381, 0.7341], ["Al", 0.3841, 0.4444, 0.1884], ["Ga", 0.6644, 0.2525, 0.4203], ["O", 0.5106, 0.9658, 0.9563], ["O", 0.8785, 0.5396, 0.6731], ["O", 0.9145, 0.874, 0.6977], ["O", 0.6032, 0.8236, 0.4944], ["O", 0.0604, 0.6948, 0.683], ["O", 0.7331, 0.1491, 0.3171], ["O", 0.6464, 0.5726, 0.4802], ["Ga", 0.9467, 0.4641, 0.2635], ["Al", 0.8612, 0.3979, 0.0028], ["O", 0.289, 0.959, 0.9149], ["O", 0.9907, 0.9612, 0.9885], ["O", 0.959, 0.3629, 0.1409], ["Al", 0.9049, 0.7947, 0.4114], ["Ga", 0.0953, 0.7168, 0.2163], ["O", 0.6242, 0.41, 0.6542], ["O", 0.2334, 0.1203, 0.7172], ["O", 0.3322, 0.0518, 0.1298], ["Ga", 0.3252, 0.2303, 0.6745], ["Ga", 0.1204, 0.4049, 0.8606], ["O", 0.3994, 0.5287, 0.5122], ["Al", 0.5608, 0.2619, 0.0034], ["Al", 0.2669, 0.1773, 0.1922], ["Al", 0.2483, 0.6188, 0.0038], ["O", 0.6773, 0.5486, 0.8567], ["O", 0.9235, 0.4601, 0.426], ["O", 0.4535, 0.0187, 0.5334], ["O", 0.136, 0.503, 0.5166], ["Ga", 0.6638, 0.0021, 0.9765], ["O", 0.5187, 0.7294, 0.9077], ["O", 0.302, 0.4248, 0.3272], ["Al", 0.8988, 0.8527, 0.9481], ["Ga", 0.7656, 0.438, 0.7299], ["O", 0.5161, 0.4757, 0.2723], ["Al", 0.0467, 0.2537, 0.0606], ["Ga", 0.0507, 0.9957, 0.1272], ["O", 0.2666, 0.7233, 0.8952], ["O", 0.3729, 0.7859, 0.5296], ["O", 0.2198, 0.6884, 0.3325], ["Ga", 0.5321, 0.47, 0.4384], ["O", 0.4145, 0.8843, 0.7423], ["O", 0.7889, 0.5474, 0.258], ["O", 0.1609, 0.2823, 0.9589], ["O", 0.0768, 0.5488, 0.2583], ["O", 0.1775, 0.8666, 0.7037], ["O", 0.63, 0.9619, 0.6749], ["O", 0.2891, 0.6145, 0.6874], ["O", 0.1032, 0.6541, 0.0604], ["Al", 0.3479, 0.3039, 0.4125], ["Al", 0.1994, 0.7207, 0.7562], ["Al", 0.5966, 0.4843, 0.9738], ["O", 0.9335, 0.005, 0.234], ["Ga", 0.5742, 0.0981, 0.6145], ["O", 0.5668, 0.3597, 0.882], ["O", 0.4804, 0.7369, 0.2923], ["O", 0.4079, 0.2169, 0.9468], ["O", 0.2764, 0.3044, 0.5412], ["O", 0.7679, 0.9177, 0.8848], ["O", 0.116, 0.1474, 0.1516], ["O", 0.3931, 0.8108, 0.0826], ["Al", 0.6796, 0.7031, 0.559], ["Al", 0.8514, 0.1853, 0.6066], ["O", 0.7147, 0.9914, 0.1273], ["O", 0.9396, 0.717, 0.8813], ["Al", 0.3029, 0.9065, 0.164], ["Ga", 0.3855, 0.0681, 0.9793], ["Ga", 0.9025, 0.6905, 0.7265], ["Ga", 0.6186, 0.6846, 0.7997], ["Ga", 0.9906, 0.4441, 0.5869], ["Ga", 0.1885, 0.5361, 0.3751], ["O", 0.8474, 0.555, 0.0495], ["O", 0.4906, 0.2028, 0.6976]]}, "run_times": ["r²SCAN and HSE06 on the channel's crystal in our DFT code (8 atoms): 44 s on 16 vCPUs (Intel Xeon).", "melt, quench and vibrations of the glass with PET-MAD, 6 runs (125 atoms): 2,563 to 3,198 s each on 4 vCPUs (AMD EPYC).", "r²SCAN relaxation of the glass in our DFT code, 6 runs (125 atoms): 83 to 258 s each on 16 vCPUs (AMD EPYC).", "levels of the glass in our DFT code, once with HSE06 and twice with dielectric-dependent PBE0, 6 runs (125 atoms): 264 to 330 s each on 16 vCPUs (AMD EPYC).", "melt and quench of the insulator on the channel with PET-MAD, 10 runs (254 atoms): 1,251 to 1,963 s each on 16 vCPUs (AMD EPYC).", "r²SCAN relaxation of the stack in our DFT code, 10 runs (254 atoms): 256 to 722 s each on 16 vCPUs (AMD EPYC, Intel Xeon)."]}